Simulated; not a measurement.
{"formula": "MgFe2(PO4)2(OH)2·8H2O", "space_group": "P-1", "property": "relaxed structure and formation energy", "method": {"name": "r²SCAN+U (U = 2.5 eV on Fe)", "program": "dft", "known_error": "On oxides and halides with a U in our tests, it missed measured formation enthalpies by 0.03 eV per atom and volumes by 1% on average. Its competing phases and elements may have used one too. Put on one zero, their energies agreed within 0.13 meV per atom in nine of ten, but about one magnetic run in fifty ended in another state."}, "notes": ["A learned potential took the relaxation's first steps, and DFT finished it. No distortion of lower symmetry was looked for, except any that an order of spins or orbitals brings, so the crystal may be unstable against one.", "The hull is built from a list of measured and predicted phases of these elements, in the same method. Most of those were relaxed by a learned potential and then loosely by DFT, which in a few left the potential's cell as it was.", "The energies of the metals with a U, and of O₂, F₂ and Cl₂, each have a shift that is fitted to measured formation enthalpies.", "The formation energy leaves out zero-point energy, which matters with so much hydrogen.", "A label such as Fe1 counts that element's sites, in the structure's order.", "Our list of phases has no other structure of this formula, so none was compared.", "Its gap is called direct or indirect in the zone of the magnetic cell, which is twice as large as the crystal's primitive cell and folds its bands.", "In our tests on oxides, the gap in r²SCAN with a U missed measured ones by 0.5 eV on average, and was about as often too wide as too narrow.", "r²SCAN+U can choose the wrong magnetic order, or give one to a crystal that really has none."], "values": {"formation_energy_eV_per_atom": -1.545, "energy_above_hull_meV_per_atom": 0, "band_gap_eV": 2.76, "gap_is_direct": true, "least_direct_gap_eV": 2.76, "density_g_per_cm3": 2.39, "volume_Å3_per_atom": 8.54, "magnetic_order": "antiferromagnetic", "kind_of_order_is_decided_in_this_method": true, "net_moment_μB_per_formula_unit": 0.0, "dimensions_of_bonding": 3, "is_polar": false, "nearest_neighbours_Å": {"H–O": 0.97, "P–O": 1.53, "Fe–O": 1.96, "Mg–O": 2.04}, "neighbours": {"Mg": "6 O (2 at 2.04, 2 at 2.06 and 2 at 2.12 Å) [MgO₆ octahedron]", "Fe1 and Fe2": "6 O at 1.96 to 2.13 Å [FeO₆ octahedron, angles 84 to 96°]", "H1 and H8": "1 O at 0.97 Å, facing 1 O at 2.12 to 2.20 Å (O–H···O 155 to 163°)", "H2 and H3": "1 O at 1.00 Å, facing 1 O at 1.64 to 1.69 Å (O–H···O 169 to 171°)", "H4, H5, H6, H7 and H9": "1 O at 0.97 to 0.98 Å, facing 1 O at 1.76 to 1.90 Å (O–H···O 159 to 174°)", "P": "4 O (1 at 1.53, 1 at 1.54 and 2 at 1.55 Å)", "O1": "2 H at 1.00 Å (104° apart) and 1 Fe at 2.13 Å", "O2 and O8": "2 H at 0.97 to 0.98 Å (106° apart) and 1 Mg at 2.04 to 2.12 Å", "O3, O5 and O6": "1 P at 1.54 to 1.55 Å and 1 Fe at 1.99 to 2.03 Å (P–O–Fe 131 to 136°)", "O4": "1 P at 1.53 Å and 1 Mg at 2.06 Å", "O7": "1 H at 0.98 Å and 2 Fe at 1.96 and 1.99 Å (Fe–O–Fe 132°)", "O9": "2 H at 0.97 and 0.98 Å (105° apart)"}, "shortest_distances_of_other_pairs_Å": {"Fe–Fe": 3.61}, "lowest_mixture_of_other_formulas": [{"formula": "FePO4·2H2O", "space_group": "Pbca", "share_of_atoms": 0.39, "formation_energy_eV_per_atom": -1.667, "structure_is_from": "the Materials Project"}, {"formula": "Mg3(PO4)2·8H2O", "space_group": "C2/c", "share_of_atoms": 0.301, "formation_energy_eV_per_atom": -1.759, "structure_is_from": "the Materials Project"}, {"formula": "H2O", "space_group": "Cmc2_1", "share_of_atoms": 0.244, "formation_energy_eV_per_atom": -1.094, "structure_is_from": "the Materials Project"}, {"formula": "FeO(OH)", "space_group": "Pnma", "share_of_atoms": 0.065, "formation_energy_eV_per_atom": -1.488, "structure_is_from": "the Materials Project"}], "energy_above_that_mixture_meV_per_atom": -2}, "measured": ["Measured at an unlisted temperature: a = 5.347 Å, b = 7.223 Å, c = 10.251 Å, α = 73.98°, β = 78.70° and γ = 68.30° (Galliski and Hawthorne, Canadian Mineralogist 40, 929, 2002; COD 1531326). The relaxed volume is 0.4% smaller. In the measured cell, the relaxed fractional coordinates put every atom but H within 0.06 Å of its measured place, and every H within 0.15 Å. A measured place of H is often rough, above all where it was found with X-rays, which hardly see H and put it too near the atom that it is bonded to.", "Measured: density 2.38 g/cm³ (ushkovite, single crystal, measured specific gravity).", "Measured: density 2.38 g/cm³ (ushkovite).", "Measured: volume 8.58 Å³/atom (diffraction)."], "structure": {"cell": {"a": 5.361, "b": 7.236, "c": 10.196, "alpha": 73.61, "beta": 78.71, "gamma": 68.05}, "sites": [["Mg", "1a", 0, 0, 0], ["Fe", "1f", 0.5, 0, 0.5], ["Fe", "1g", 0, 0.5, 0.5], ["H", "2i", 0.0861, 0.5972, 0.0919], ["H", "2i", 0.0859, 0.3102, 0.3137], ["H", "2i", 0.179, 0.5072, 0.7315], ["H", "2i", 0.2212, 0.6173, 0.9416], ["H", "2i", 0.3586, 0.9603, 0.7971], ["H", "2i", 0.4233, 0.6491, 0.1859], ["H", "2i", 0.4745, 0.9856, 0.1196], ["H", "2i", 0.4774, 0.4276, 0.2749], ["H", "2i", 0.4848, 0.6735, 0.4833], ["P", "2i", 0.0911, 0.93, 0.327], ["O", "2i", 0.0001, 0.5386, 0.6994], ["O", "2i", 0.077, 0.6902, 0.0022], ["O", "2i", 0.1675, 0.7163, 0.4263], ["O", "2i", 0.1829, 0.9059, 0.1786], ["O", "2i", 0.216, 0.9564, 0.657], ["O", "2i", 0.241, 0.0541, 0.3611], ["O", "2i", 0.3668, 0.2988, 0.4922], ["O", "2i", 0.3669, 0.9747, 0.8885], ["O", "2i", 0.4415, 0.4895, 0.8003]], "relaxed_in": "r²SCAN+U (U = 2.5 eV on Fe)", "before_relaxation": {"source": "a measured one from the Crystallography Open Database", "space_group": "P-1", "cell": {"a": 5.347, "b": 7.223, "c": 10.251, "alpha": 73.98, "beta": 78.7, "gamma": 68.3}, "sites": [["Mg", "1a", 0, 0, 0], ["Fe", "1f", 0.5, 0, 0.5], ["Fe", "1g", 0, 0.5, 0.5], ["H", "2i", 0.075, 0.598, 0.096], ["H", "2i", 0.08, 0.307, 0.318], ["H", "2i", 0.173, 0.514, 0.729], ["H", "2i", 0.225, 0.619, 0.947], ["H", "2i", 0.367, 0.966, 0.795], ["H", "2i", 0.424, 0.647, 0.182], ["H", "2i", 0.474, 0.992, 0.111], ["H", "2i", 0.479, 0.416, 0.265], ["H", "2i", 0.49, 0.671, 0.48], ["P", "2i", 0.0894, 0.9302, 0.3265], ["O", "2i", 0.0011, 0.5443, 0.6942], ["O", "2i", 0.0723, 0.6898, 0.0053], ["O", "2i", 0.166, 0.7154, 0.4215], ["O", "2i", 0.1766, 0.9125, 0.1779], ["O", "2i", 0.2168, 0.9563, 0.6547], ["O", "2i", 0.2432, 0.0512, 0.3623], ["O", "2i", 0.3643, 0.2979, 0.4953], ["O", "2i", 0.3693, 0.9685, 0.8896], ["O", "2i", 0.4416, 0.4907, 0.8043]]}}, "notes_on_the_results": {"notes": ["The formation energy is relative to hcp Mg, Fe's fitted energy, H₂ molecules, black P (measured enthalpies usually start from red P or else from white P, which lies higher) and O₂'s fitted energy.", "The relaxed crystal is itself among the listed phases, one from the Materials Project, and the Materials Project or the COD lists a sample in its space group.", "Occupations of the d shells' natural orbitals, out of 1 for each spin, with U = 2.5 eV on Fe: Fe1, majority 1.00 × 2, 0.99 × 3 and minority 0.26, 0.22, 0.10, 0.08, 0.05; Fe2, majority 1.00 × 3, 0.99 × 2 and minority 0.27, 0.21, 0.11, 0.07, 0.05."]}, "run_times": {"relaxation_and_ground_state": ["The learned potential PET-OMat, first guess at the structure, which DFT may not use (41 atoms): 13 s on 4 vCPUs (AMD EPYC).", "r²SCAN+U single point, 17 runs: from 7 s (41 atoms, 30 k-points, light settings) to 41 s (82 atoms, 20 k-points, spin-polarised, light settings) on 16 vCPUs, summing to 4.5 min.", "r²SCAN+U relaxation, 5 runs (spin-polarised): from 24 s (41 atoms, 30 k-points, 8 steps) to 60 s (82 atoms, 18 k-points, 8 steps) on 16 vCPUs (AMD EPYC), summing to 3.4 min.", "r²SCAN+U single point with band energies, 2 runs (82 atoms, 60 k-points, spin-polarised): 60 s (bands at 31 k-points) and 1.7 min (bands at 65 k-points) on 16 vCPUs (AMD EPYC).", "Together these used 2.8 vCPU-hours."]}}